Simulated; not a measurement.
{"material": "amorphous SiO₂/largely crystalline HfO₂ with an oxide layer of 75% Ta and 25% Nb", "family": "dipole layers between amorphous silica and largely crystalline hafnia", "design": {"dopant": "Ta", "codopant": "Nb", "share": 25}, "added_cations_1e14_per_cm2": {"Nb": 1.81, "Ta": 5.44}, "method": "Learned potentials made this structure. NEP89 quenched the two films, and PET-MAD relaxed them, and then, with every mass set to 25 u, melted the middle of the stack at 5000 K, held it at 3200 K for 4.5 ps, cooled it to 1400 K in 9 ps and then to 100 K, and relaxed it. r²SCAN at 500 eV (PAW, Γ point, dipole correction) then relaxed it for up to 12 steps, towards 0.12 eV/Å. Atoms tagged 0 stayed where the potentials put them, and those tagged 2 moved as one body. The undoped stacks' and crystalline oxides' values were calculated beforehand in the DFT code, with the same PAW files. A threshold shift is the vacuum step of a blank, which is the same stack with a layer of HfO₂, less this stack's.", "check_against_measurements": "This method missed its check: for six elements, differences between mean shifts were 0.32 V off, where 0.25 was allowed and predicting no change gives 0.44. That supports a large change's direction, and not its size. The other quantities are unchecked. No measured shift was compared for Nb.", "limits": "There is no silicon channel, gate metal or fixed charge, and the layer was put at the interface by hand. The potentials have no explicit long-range electrostatics. PET-MAD's energies favour large dipoles more than r²SCAN's do, so it probably exaggerates differences between layers. The slab's free faces can set its gap. The melt's height is fixed by an assumed volume for each oxide, which the added thickness mostly repeats.", "note": "This is one small glass. Its step scatters from glass to glass by 0.6 to 1.2 V, depending on the layer, so only the mean of many is a prediction. A state's shares are as the DFT code divides it among the atoms, and another division would give other shares.", "zero_of_the_shifts": "The blank only adds HfO₂ to HfO₂, which should shift nothing, yet its vacuum step lies 0.26 ± 0.05 V from that of the stack with no layer, for an unknown cause. So the zero of these shifts is unsure by about that much, and those from the blank were mostly more negative than the measured ones. This layer's mean shift is negative from the blank and positive from the stack with no layer, so the calculation doesn't show which way it moves a threshold.", "threshold_shift_of_all_cells_V": {"mean": -0.196, "standard_error": 0.076, "cells": 127, "mean_from_the_stack_with_no_layer": 0.067}, "r2SCAN": {"vacuum_step_hafnia_less_silica_eV": -0.652, "slab_gap_eV": 3.42, "highest_filled_state_shares": {"O": 0.94, "Si": 0.0, "Hf": 0.06, "Nb": 0.0, "Ta": 0.0}, "lowest_empty_state_shares": {"O": 0.33, "Si": 0.01, "Hf": 0.02, "Nb": 0.26, "Ta": 0.38}, "threshold_shift_V": -0.766, "largest_force_left_eV_per_angstrom": 0.092, "dopants": {"Nb": {"effective_coordination_number": 4.35, "oxygen_bond_angstrom": 1.893, "share_of_its_oxygens_on_Si": 0.1, "share_of_its_oxygens_on_Hf": 0.5}, "Ta": {"effective_coordination_number": 5.39, "oxygen_bond_angstrom": 1.954, "share_of_its_oxygens_on_Si": 0.34, "share_of_its_oxygens_on_Hf": 0.45}}, "Si_O_Si_bridges": 43, "oxygens_on_one_Si": 10, "O_O_bonds": 0}, "structure_from_the_learned_potentials": {"cell_angstrom": [10.5, 10.5, 30.0], "elements": "O O O O O O Si O O O O O Si Si O O Si O O Si O O Si Si O O O Si O Si Si O O O O O Si O O O Si O O Si Si Si O Si Si Si Si Si O O Si Si O O O O O Si O O Si O O O O O O O Hf O Hf Hf O Hf Hf Hf O Hf O O O O O O O Hf Hf O Hf Hf O O O O Hf O O O Hf O O O O Hf O O O O O Hf O O O Hf Hf Hf O Hf O O O Hf Hf O O O O O O O O O O Hf Hf O O O Hf O Nb O Ta O Nb O Ta O Ta Ta Ta O O Ta O O O O O O O O O O O O O O", "tags": "1101110100001111010000111111010101100110101000101111100111111001100000012111212122221221212121112122112121121112211121111222212211221222212111221111111111111111111111111111", "positions_angstrom": [[9.994, 3.025, 11.236], [3.498, 1.713, 11.926], [5.738, 10.232, 6.367], [3.316, 5.658, 12.447], [3.035, 8.401, 12.716], [5.334, 3.449, 11.309], [6.43, 6.566, 7.596], [4.832, 6.921, 14.07], [1.25, 0.537, 7.481], [0.655, 1.933, 5.36], [3.642, 8.702, 6.806], [6.142, 5.999, 9.117], [6.379, 4.187, 12.29], [5.346, 7.36, 9.913], [10.053, 1.242, 9.12], [5.521, 1.024, 10.344], [0.728, 7.141, 7.997], [2.011, 1.813, 9.759], [9.621, 7.134, 5.45], [8.644, 1.46, 8.335], [10.139, 5.967, 7.754], [3.02, 0.403, 5.688], [4.026, 7.1, 12.682], [1.636, 9.242, 12.691], [9.185, 6.764, 11.11], [8.437, 0.878, 11.753], [1.005, 5.767, 11.548], [1.798, 5.294, 12.882], [0.461, 9.756, 5.255], [7.956, 7.085, 15.148], [0.999, 1.764, 8.517], [5.104, 7.205, 11.478], [2.16, 6.698, 7.344], [0.835, 7.442, 9.578], [5.829, 0.981, 17.092], [4.944, 6.432, 6.881], [1.363, 0.512, 5.864], [7.933, 2.409, 9.482], [8.548, 0.006, 14.457], [7.773, 0.113, 8.109], [4.743, 10.297, 9.637], [8.379, 9.39, 5.938], [9.42, 4.854, 13.07], [7.14, 9.61, 6.995], [4.124, 10.233, 6.745], [3.674, 7.267, 7.516], [10.261, 9.295, 16.257], [10.28, 2.947, 6.345], [0.273, 7.091, 11.04], [8.562, 6.088, 12.446], [2.524, 0.85, 10.966], [8.58, 2.281, 10.965], [1.334, 3.725, 13.024], [0.056, 8.493, 7.401], [9.87, 8.713, 5.948], [5.08, 1.869, 11.66], [1.403, 0.122, 11.835], [0.499, 8.276, 12.108], [7.101, 5.574, 11.948], [8.465, 7.201, 13.617], [5.725, 4.21, 13.741], [9.252, 5.818, 6.398], [8.962, 2.128, 6.883], [5.711, 8.989, 9.744], [10.25, 3.473, 12.801], [9.746, 4.379, 5.754], [3.961, 7.389, 9.112], [6.796, 8.162, 7.659], [7.65, 5.815, 6.803], [4.055, 0.388, 8.238], [0.745, 3.134, 7.66], [3.369, 10.059, 10.453], [5.149, 6.698, 23.215], [2.848, 4.822, 17.737], [5.102, 0.753, 19.262], [8.595, 5.553, 19.231], [5.148, 2.814, 24.688], [7.06, 8.258, 20.55], [3.399, 4.11, 24.318], [1.764, 0.357, 19.373], [1.649, 2.814, 24.691], [6.9, 9.361, 24.316], [10.399, 0.331, 22.93], [6.899, 2.86, 22.734], [7.087, 8.41, 15.502], [5.152, 8.066, 24.686], [5.149, 0.006, 24.74], [5.113, 1.884, 21.062], [3.397, 2.859, 22.733], [10.054, 3.011, 17.429], [3.399, 9.36, 24.316], [4.457, 9.235, 15.776], [6.897, 4.11, 24.318], [10.376, 3.104, 20.643], [3.796, 10.017, 20.12], [1.559, 4.139, 20.836], [3.399, 0.332, 22.926], [6.593, 5.204, 19.299], [8.647, 6.696, 23.216], [10.402, 8.111, 22.73], [1.528, 9.387, 20.697], [8.833, 1.589, 21.023], [10.399, 9.358, 24.317], [1.617, 1.565, 21.115], [3.4, 5.583, 22.929], [8.624, 6.801, 21.034], [5.286, 9.072, 18.151], [1.649, 6.696, 23.214], [10.289, 9.638, 18.86], [10.24, 4.3, 18.953], [7.728, 7.497, 18.721], [8.65, 8.065, 24.687], [8.649, 0.007, 24.745], [6.471, 3.587, 20.65], [7.277, 2.382, 15.201], [1.313, 9.849, 14.165], [10.4, 2.858, 22.736], [8.68, 0.414, 19.431], [10.475, 8.126, 20.61], [3.121, 3.043, 20.678], [8.81, 9.327, 20.821], [5.15, 1.447, 23.215], [3.4, 8.109, 22.731], [1.649, 5.256, 24.741], [5.149, 5.256, 24.743], [4.603, 5.442, 18.444], [1.649, 1.446, 23.218], [8.65, 2.815, 24.691], [10.192, 7.055, 18.842], [4.546, 4.42, 20.308], [8.645, 5.256, 24.744], [6.898, 5.582, 22.928], [1.649, 6.953, 21.125], [6.903, 8.111, 22.73], [1.649, 8.065, 24.685], [6.902, 0.334, 22.928], [1.65, 0.006, 24.743], [3.292, 8.138, 20.667], [10.398, 4.11, 24.32], [3.262, 1.815, 19.022], [5.22, 7.393, 21.035], [8.467, 4.133, 20.711], [8.651, 1.448, 23.219], [10.397, 5.582, 22.93], [3.446, 8.315, 17.142], [0.485, 4.267, 16.182], [9.278, 8.303, 17.654], [8.478, 1.687, 17.686], [10.397, 0.165, 15.104], [7.1, 5.752, 15.32], [5.213, 5.408, 15.185], [2.046, 7.247, 16.516], [1.969, 5.35, 16.076], [6.141, 9.636, 16.634], [7.789, 1.46, 13.547], [0.412, 1.504, 16.194], [4.797, 6.614, 16.732], [6.938, 2.816, 17.03], [3.563, 7.22, 18.867], [7.943, 9.721, 17.611], [2.472, 9.728, 17.787], [9.671, 2.266, 13.75], [7.652, 3.112, 12.154], [9.131, 6.991, 16.275], [5.504, 4.115, 16.903], [6.739, 10.25, 19.946], [8.264, 4.161, 17.375], [0.178, 1.747, 19.032], [6.425, 2.479, 19.001], [1.455, 6.043, 14.258], [3.449, 4.617, 15.161], [5.951, 1.318, 12.944]]}, "structure_after_r2SCAN": {"cell_angstrom": [10.5, 10.5, 30.0], "elements": "O O O O O O Si O O O O O Si Si O O Si O O Si O O Si Si O O O Si O Si Si O O O O O Si O O O Si O O Si Si Si O Si Si Si Si Si O O Si Si O O O O O Si O O Si O O O O O O O Hf O Hf Hf O Hf Hf Hf O Hf O O O O O O O Hf Hf O Hf Hf O O O O Hf O O O Hf O O O O Hf O O O O O Hf O O O Hf Hf Hf O Hf O O O Hf Hf O O O O O O O O O O Hf Hf O O O Hf O Nb O Ta O Nb O Ta O Ta Ta Ta O O Ta O O O O O O O O O O O O O O", "tags": "1101110100001111010000111111010101100110101000101111100111111001100000012111212122221221212121112122112121121112211121111222212211221222212111221111111111111111111111111111", "positions_angstrom": [[9.957, 2.999, 11.256], [3.48, 1.681, 11.942], [5.738, 10.232, 6.367], [3.302, 5.607, 12.477], [3.004, 8.352, 12.737], [5.31, 3.432, 11.357], [6.43, 6.566, 7.596], [4.806, 6.869, 14.098], [1.25, 0.537, 7.481], [0.655, 1.933, 5.36], [3.642, 8.702, 6.806], [6.142, 5.999, 9.117], [6.357, 4.156, 12.346], [5.338, 7.35, 9.926], [10.054, 1.236, 9.102], [5.496, 1.016, 10.365], [0.728, 7.141, 7.997], [1.992, 1.788, 9.776], [9.621, 7.134, 5.45], [8.644, 1.46, 8.335], [10.139, 5.967, 7.754], [3.02, 0.403, 5.688], [4.005, 7.054, 12.707], [1.606, 9.201, 12.731], [9.165, 6.726, 11.133], [8.41, 0.853, 11.769], [1.002, 5.761, 11.575], [1.779, 5.26, 12.91], [0.461, 9.756, 5.255], [7.887, 7.098, 15.171], [0.999, 1.764, 8.517], [5.069, 7.175, 11.486], [2.16, 6.698, 7.344], [0.812, 7.415, 9.584], [5.735, 0.932, 17.168], [4.944, 6.432, 6.881], [1.363, 0.512, 5.864], [7.928, 2.394, 9.49], [8.546, -0.035, 14.477], [7.773, 0.113, 8.109], [4.728, 10.288, 9.648], [8.379, 9.39, 5.938], [9.397, 4.84, 13.092], [7.14, 9.61, 6.995], [4.124, 10.233, 6.745], [3.674, 7.267, 7.516], [10.206, 9.321, 16.385], [10.28, 2.947, 6.345], [0.25, 7.067, 11.051], [8.532, 6.072, 12.477], [2.504, 0.821, 10.986], [8.54, 2.257, 10.99], [1.298, 3.695, 13.03], [0.056, 8.493, 7.401], [9.87, 8.713, 5.948], [5.062, 1.848, 11.693], [1.408, 0.096, 11.888], [0.468, 8.265, 12.104], [7.069, 5.548, 11.996], [8.421, 7.188, 13.644], [5.725, 4.16, 13.806], [9.252, 5.818, 6.398], [8.962, 2.128, 6.883], [5.702, 8.98, 9.763], [10.212, 3.452, 12.819], [9.746, 4.379, 5.754], [3.961, 7.389, 9.112], [6.796, 8.162, 7.659], [7.65, 5.815, 6.803], [4.055, 0.388, 8.238], [0.745, 3.134, 7.66], [3.348, 10.039, 10.446], [5.028, 6.668, 23.305], [2.811, 4.74, 17.788], [4.991, 0.708, 19.341], [8.509, 5.51, 19.332], [5.027, 2.784, 24.778], [6.951, 8.205, 20.64], [3.277, 4.08, 24.408], [1.658, 0.315, 19.464], [1.528, 2.784, 24.78], [6.779, 9.331, 24.406], [10.278, 0.301, 23.02], [6.777, 2.83, 22.824], [6.987, 8.407, 15.5], [5.03, 8.036, 24.776], [5.027, -0.024, 24.83], [5.012, 1.834, 21.138], [3.275, 2.829, 22.823], [9.991, 2.973, 17.499], [3.278, 9.33, 24.406], [4.344, 9.19, 15.854], [6.775, 4.08, 24.408], [10.288, 3.061, 20.725], [3.714, 9.953, 20.209], [1.468, 4.094, 20.915], [3.278, 0.302, 23.016], [6.519, 5.143, 19.369], [8.525, 6.666, 23.306], [10.281, 8.08, 22.82], [1.432, 9.346, 20.782], [8.704, 1.562, 21.093], [10.278, 9.328, 24.407], [1.51, 1.528, 21.2], [3.279, 5.552, 23.019], [8.514, 6.767, 21.124], [5.199, 8.996, 18.203], [1.527, 6.666, 23.304], [10.17, 9.614, 18.967], [10.139, 4.257, 19.035], [7.639, 7.457, 18.806], [8.528, 8.035, 24.777], [8.527, -0.023, 24.835], [6.393, 3.522, 20.724], [7.239, 2.298, 15.262], [1.268, 9.765, 14.219], [10.278, 2.828, 22.826], [8.541, 0.367, 19.525], [10.366, 8.1, 20.704], [3.029, 3.001, 20.766], [8.69, 9.295, 20.918], [5.029, 1.417, 23.305], [3.279, 8.079, 22.821], [1.527, 5.226, 24.831], [5.027, 5.226, 24.833], [4.548, 5.392, 18.501], [1.527, 1.416, 23.308], [8.529, 2.785, 24.781], [10.088, 7.023, 18.933], [4.464, 4.353, 20.36], [8.524, 5.226, 24.834], [6.776, 5.552, 23.018], [1.531, 6.923, 21.208], [6.781, 8.081, 22.82], [1.527, 8.034, 24.775], [6.78, 0.304, 23.018], [1.528, -0.025, 24.833], [3.189, 8.081, 20.75], [10.276, 4.08, 24.41], [3.166, 1.76, 19.108], [5.113, 7.33, 21.131], [8.378, 4.105, 20.814], [8.529, 1.417, 23.309], [10.275, 5.552, 23.02], [3.365, 8.255, 17.223], [0.442, 4.233, 16.257], [9.185, 8.273, 17.741], [8.419, 1.624, 17.739], [10.375, 0.124, 15.173], [7.06, 5.748, 15.374], [5.178, 5.367, 15.245], [1.971, 7.168, 16.6], [1.946, 5.282, 16.129], [6.043, 9.594, 16.688], [7.778, 1.419, 13.584], [0.37, 1.492, 16.238], [4.731, 6.569, 16.782], [6.884, 2.742, 17.09], [3.5, 7.155, 18.945], [7.831, 9.661, 17.677], [2.382, 9.648, 17.898], [9.622, 2.258, 13.779], [7.625, 3.087, 12.18], [9.06, 7.033, 16.303], [5.473, 4.076, 16.947], [6.618, 10.181, 20.023], [8.199, 4.094, 17.417], [0.101, 1.719, 19.104], [6.367, 2.407, 19.077], [1.44, 5.991, 14.299], [3.425, 4.547, 15.202], [5.932, 1.288, 12.97]]}, "run_times": ["melt and quench of 2 cells with the learned potential PET-MAD, 64 runs (172 atoms): 3,466 to 6,627 s each on 4 vCPUs (AMD EPYC, Intel Xeon).", "r²SCAN relaxation, 128 runs (172 atoms): 137 to 808 s each on 16 vCPUs (AMD EPYC, Intel Xeon).", "HSE06 single point, 4 runs (172 atoms): 474 to 618 s each on 16 vCPUs (AMD EPYC)."]}